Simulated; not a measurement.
{"formula": "Rb2IrO2F4", "space_group": "C2/m", "property": "refractive index and optical absorption", "method": {"name": "r²SCAN by independent particles, moved to HSE06's gap, without excitons, local fields, phonons or spin–orbit coupling", "program": "dft", "known_error": "We have no test on magnets, and in our tests on 54 other crystals with direct gaps over 1.2 eV, it missed the refractive index measured below the gap by 3% on average."}, "notes": ["Spin–orbit coupling, which is left out, may change the gap and this spectrum.", "The onsets share the error of HSE06's gap. We have no test on such magnets, and in our tests on 44 magnetic insulators of 3d metals HSE06 missed the measured gap by 0.7 eV on average.", "The remaining notes are on the crystal's structure and ground state.", "The magnetic orders were compared without spin–orbit coupling, which is strong on Ir, and can change which is lowest.", "r²SCAN can choose the wrong magnetic order, or give one to a crystal that really has none."], "caution": "Some of these results are doubtful; see the notes after them.", "values": {"refractive_index_at_long_wavelengths": 1.86, "electronic_permittivity": 3.47, "refractive_index_at_589_nm": 1.98, "refractive_index_at_589_nm_by_polarisation": {"at 47° from b": 1.52, "at 46° from b": 1.82, "at 35° from a": 2.49}, "birefringence_at_long_wavelengths": 0.634, "birefringence_at_589_nm": 0.968, "abbe_number": null, "onset_of_direct_absorption_at_1_per_μm_eV": 1.87, "onset_above_band_gap_eV": 0.06, "onset_of_direct_absorption_at_10_per_μm_eV": 1.87, "direct_absorption_at_589_nm_per_μm": 0.3, "efficiency_of_an_ideal_solar_cell_0.5_μm_thick_by_direct_absorption_percent": 8.4}, "structure": {"cell": {"a": 10.215, "b": 6.038, "c": 4.788, "beta": 91.13}, "sites": [["Rb", "4i", 0.3347, 0, 0.7028], ["Ir", "2a", 0, 0, 0], ["O", "4i", 0.1397, 0, 0.2281], ["F", "8j", 0.0813, 0.2385, 0.7852]], "relaxed_in": "r²SCAN", "starting_structure": "a calculated one from the Alexandria database"}, "ground_state": {"method": "r²SCAN", "program": "dft", "energy_above_hull_meV_per_atom": 25, "magnetic_order": "antiferromagnetic"}, "notes_on_the_results": {"notes": ["Every transition is moved up by 1.44 eV, which makes the least direct gap 1.87 eV, as in HSE06. The band gap in HSE06 is 1.82 eV, and without phonons nothing is absorbed between the two.", "The transition across r²SCAN's least direct gap is forbidden or nearly so: its Kane energy 2|p|²/m is under 0.01 eV. The first transition at that point whose mean Kane energy is 1 eV or more lies 2.55 eV higher. But absorption is strong just above that gap, so the transition across the least direct gap doesn't describe the edge.", "Some polarisation reaches 1 per μm at 1.87 eV, but from 2.23 to 2.70 eV none does, and only at 2.74 eV do they all. The first polarisation lies at 30° from a and the last at 37° from a, 45° apart. In between, the strongest absorption falls back to 0.00 per μm, at 2.34 eV.", "Up to 9 eV, the mean ε₂, smoothed by 0.1 eV, has 5 peaks, of which the lowest in energy and the most prominent are 0.38 at 2.8 eV, 14 at 4.6 eV, 0.67 at 6.3 eV and 4.0 at 8.5 eV.", "Light of 589 nm lies above the direct gap, so the index there is the real part of a complex one, which we haven't tested and which can change fast with the wavelength. The mean index doesn't rise from 656 nm to 486, where it is 2.01 and 1.98, so it has no Abbe number.", "Sunlight (AM1.5G) offers 19.2 mA/cm² above the band gap of 1.82 eV, of which a film 500 nm thick on a mirror, with no reflection at its front, absorbs 6.1 by direct transitions. With only the radiative loss of a perfect absorber with that gap, a film's efficiency would be 8.4%. That is as uncertain as the absorption near the edge.", "The shift exceeds the gap that it corrects, so the strength of the absorption near the edge is uncertain. Where that absorption is strong, the index is uncertain too, even at long wavelengths. In a magnet one shift for all transitions is crude, and those within an ion's own shell, which colour many such crystals, are missing. If p, d or f levels of Ir form a band edge, spin–orbit coupling mixes them, which can brighten a weak or forbidden transition, though not one that parity forbids, and can shrink the spread between polarisations.", "A weaker band lies below the main absorption, and the onset at 1 per μm may be either's.", "The remaining notes are on the crystal's structure and ground state.", "Without a U, the gap in r²SCAN of a compound with moments on an open d shell can be several times too narrow."]}, "run_times": {"this_property": ["HSE06 single point with band energies (18 atoms, 36 k-points, bands at 7 k-points, spin-polarised): 70 s on 16 vCPUs (Intel Xeon).", "r²SCAN single point with independent-particle optics (18 atoms, 120 k-points, 60-point k-mesh for the optics, 146 bands, k·p interpolation between the k-points, spin-polarised): 61 s on 16 vCPUs (Intel Xeon).", "r²SCAN single point with independent-particle optics (18 atoms, 120 k-points, 1 k-point for the optics, 32 empty bands, spin-polarised): 72 s on 16 vCPUs (Intel Xeon).", "Together these used 54 vCPU-minutes."]}}